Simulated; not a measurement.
{"material": "amorphous Al₀.₆Hf₀.₄O₁.₇ on SiGe", "family": "amorphous insulators on silicon, germanium and other cubic channels", "design": {"channel": "SiGe", "host": "Al", "guest": "Hf", "share": 0.4, "nitrogen": 0}, "what": "one cell of amorphous Al₀.₆Hf₀.₄O₁.₇", "formula": "Al24Hf16O68", "method": "Quenched from the melt with the learned potential PET-MAD, which also gave the vibrations, and relaxed with its cell in r²SCAN (our DFT code). The gap with vibrations is from one snapshot, so its difference from the gap at rest is noisy. A gap is at Γ. It passes over one filled level for every 20 anions, and up to as many empty ones that are spread over fewer than ten atoms. The optical permittivity is from r²SCAN in VASP.", "check_against_measurements": {"summary": "This method failed its check, against internal photoemission from one group on 12 channels and photoemission from seven groups on silicon. Between channels, a change in the insulator's conduction edge over the channel's valence edge was 0.68 eV off (root mean square), where 0.5 was allowed and predicting no change gives 0.70. A change of insulator was 0.69 eV off for electrons, against 0.64, and 0.87 for holes, against 0.92. Without silica, both were about twice as far off as predicting no change. Against internal photoemission, the conduction edges of insulators other than silica lay 0.5 eV too low on silicon, on average, and 0.5 eV too high on germanium. Barriers for holes were 0.7 eV too high on average, and Al₂O₃'s and HfO₂'s on silicon 0.9 to 2.3 eV too high. Nine of the alloy channels weren't compared, SiGe among them. The channel's gap, which the barrier for electrons subtracts, is unchecked, as are the density, the permittivity and the bonds.", "properties": {}}, "caveats": ["By our own rule, a cell is partly crystallised if its cations' strongest Bragg peak is over half a perfect crystal's. Glassy ones have 0.15 to 0.4 of it, and some lie between.", "The hybrid's gaps of these glasses can miss those of real films by about 2 eV either way. Silica's is 9.9 eV against a measured 8.9 (Afanas'ev and Stesmans, 2000)."], "quench_ps": 13.8, "partly_crystallised": false, "density_g_cm3": 5.7, "optical_permittivity_zz": 3.228, "gap_ev": {"r2scan": 4.73, "hse06": 5.787, "dielectric_dependent_pbe0": 7.111, "dielectric_dependent_pbe0_with_vibrations": 6.948}, "cations": {"Al": {"anions_around": 4.458, "median_bond_angstrom": 1.796}, "Hf": {"anions_around": 6.438, "median_bond_angstrom": 2.116}}, "largest_force_left_ev_angstrom": 0.032, "structure_from_learned_potential": {"lattice_angstrom": [[10.99, 0.0, 0.0], [0.0, 10.99, 0.0], [0.0, 0.0, 10.99]], "sites_fractional": [["O", 0.3828, 0.1522, 0.6457], ["Al", 0.139, 0.8916, 0.9048], ["O", 0.0434, 0.9246, 0.0415], ["O", 0.5329, 0.297, 0.9229], ["Al", 0.5257, 0.749, 0.798], ["Al", 0.9893, 0.0377, 0.2748], ["O", 0.8305, 0.7453, 0.5944], ["O", 0.0131, 0.9793, 0.8316], ["Al", 0.0074, 0.608, 0.8289], ["O", 0.7864, 0.9622, 0.0067], ["O", 0.9806, 0.5603, 0.9927], ["Hf", 0.4447, 0.8089, 0.115], ["Al", 0.753, 0.6215, 0.6581], ["O", 0.2678, 0.8795, 0.0261], ["O", 0.7149, 0.4624, 0.0446], ["O", 0.9299, 0.1336, 0.3866], ["Al", 0.6231, 0.6564, 0.3155], ["Al", 0.9449, 0.7304, 0.3376], ["O", 0.9327, 0.1222, 0.149], ["O", 0.6901, 0.8212, 0.8013], ["O", 0.2761, 0.981, 0.5028], ["O", 0.9374, 0.3848, 0.1483], ["O", 0.7455, 0.1998, 0.5444], ["O", 0.5105, 0.8577, 0.9506], ["O", 0.2267, 0.4309, 0.0338], ["Al", 0.8812, 0.4643, 0.4561], ["Hf", 0.8294, 0.2492, 0.2436], ["O", 0.2136, 0.3396, 0.6072], ["O", 0.3195, 0.464, 0.2787], ["O", 0.7181, 0.9461, 0.4983], ["O", 0.9321, 0.9361, 0.6129], ["O", 0.1286, 0.7307, 0.8665], ["O", 0.5546, 0.6542, 0.1668], ["Al", 0.9982, 0.0535, 0.6932], ["Hf", 0.6419, 0.9976, 0.8946], ["Hf", 0.8836, 0.5686, 0.1453], ["O", 0.2601, 0.2033, 0.413], ["O", 0.4418, 0.4182, 0.5459], ["O", 0.3217, 0.7053, 0.4908], ["O", 0.985, 0.3873, 0.5397], ["Hf", 0.0455, 0.3185, 0.6817], ["O", 0.0329, 0.2235, 0.935], ["Al", 0.0041, 0.7833, 0.6008], ["Hf", 0.5602, 0.1014, 0.219], ["O", 0.3628, 0.3475, 0.8001], ["O", 0.589, 0.6386, 0.91], ["O", 0.6078, 0.8909, 0.1932], ["O", 0.5806, 0.5291, 0.405], ["Hf", 0.1565, 0.8277, 0.1639], ["Al", 0.2231, 0.7041, 0.7254], ["O", 0.3121, 0.204, 0.9954], ["Hf", 0.4646, 0.6183, 0.5318], ["Al", 0.5625, 0.9077, 0.4723], ["Al", 0.7402, 0.6969, 0.8985], ["O", 0.9319, 0.5668, 0.3485], ["O", 0.7843, 0.368, 0.3719], ["Al", 0.3137, 0.5263, 0.1354], ["Hf", 0.6385, 0.3544, 0.5105], ["O", 0.2661, 0.845, 0.3107], ["Al", 0.5794, 0.5488, 0.043], ["O", 0.5564, 0.08, 0.0355], ["O", 0.1749, 0.8364, 0.6372], ["Hf", 0.0583, 0.3874, 0.9973], ["Hf", 0.3865, 0.3262, 0.3613], ["O", 0.7559, 0.1886, 0.9002], ["O", 0.7661, 0.4912, 0.5704], ["O", 0.4812, 0.0676, 0.8208], ["Hf", 0.3091, 0.039, 0.3247], ["Al", 0.7716, 0.8949, 0.6448], ["O", 0.5118, 0.9004, 0.6227], ["O", 0.8363, 0.6163, 0.8017], ["Al", 0.3297, 0.4245, 0.6683], ["O", 0.7284, 0.0896, 0.297], ["O", 0.5563, 0.7556, 0.4208], ["O", 0.0534, 0.4451, 0.8161], ["Al", 0.2179, 0.8219, 0.4691], ["Al", 0.7485, 0.1887, 0.7128], ["Hf", 0.3699, 0.0437, 0.9774], ["Al", 0.673, 0.2985, 0.9936], ["Al", 0.7868, 0.0818, 0.4465], ["Al", 0.2487, 0.1842, 0.5691], ["O", 0.491, 0.0137, 0.3781], ["O", 0.7761, 0.7009, 0.2742], ["O", 0.4421, 0.4717, 0.0511], ["O", 0.2527, 0.9914, 0.8356], ["Al", 0.3778, 0.3471, 0.9638], ["O", 0.0173, 0.703, 0.1902], ["O", 0.1178, 0.1383, 0.6416], ["Hf", 0.7774, 0.8605, 0.1602], ["O", 0.3972, 0.1947, 0.2341], ["O", 0.5885, 0.6504, 0.6701], ["O", 0.3167, 0.5767, 0.6858], ["O", 0.9112, 0.8948, 0.2847], ["Al", 0.4769, 0.229, 0.7693], ["O", 0.9114, 0.1904, 0.7159], ["O", 0.3709, 0.7831, 0.7654], ["O", 0.7956, 0.714, 0.0452], ["O", 0.558, 0.2665, 0.3787], ["Hf", 0.938, 0.0744, 0.9712], ["O", 0.0518, 0.6479, 0.6765], ["O", 0.6793, 0.2474, 0.145], ["Hf", 0.3506, 0.9596, 0.6799], ["O", 0.0553, 0.7781, 0.4455], ["O", 0.6117, 0.2834, 0.6937], ["O", 0.2997, 0.6847, 0.1308], ["O", 0.7289, 0.0292, 0.7315], ["O", 0.4, 0.983, 0.1638], ["O", 0.1402, 0.0128, 0.2468]]}, "structure_after_r2scan": {"lattice_angstrom": [[10.866, -0.139, 0.07], [-0.139, 10.898, -0.164], [0.07, -0.164, 11.299]], "sites_fractional": [["O", 0.3801, 0.1498, 0.6573], ["Al", 0.139, 0.8871, 0.9081], ["O", 0.0426, 0.9231, 0.0414], ["O", 0.5296, 0.2981, 0.9202], ["Al", 0.5218, 0.73, 0.8127], ["Al", 0.9949, 0.0474, 0.2733], ["O", 0.83, 0.7452, 0.5958], ["O", 0.0121, 0.9738, 0.8333], ["Al", 0.0035, 0.6069, 0.8256], ["O", 0.7809, 0.9667, 0.0104], ["O", 0.9702, 0.5618, 0.9856], ["Hf", 0.4387, 0.8135, 0.121], ["Al", 0.7471, 0.6243, 0.6624], ["O", 0.2652, 0.8791, 0.028], ["O", 0.7159, 0.5025, 0.1059], ["O", 0.9387, 0.1481, 0.3809], ["Al", 0.6177, 0.6518, 0.3098], ["Al", 0.9442, 0.7373, 0.3378], ["O", 0.9386, 0.1242, 0.15], ["O", 0.6794, 0.8061, 0.8207], ["O", 0.2737, 0.9905, 0.5013], ["O", 0.9436, 0.3918, 0.1461], ["O", 0.7488, 0.1908, 0.5471], ["O", 0.5037, 0.8554, 0.9606], ["O", 0.2228, 0.4323, 0.0263], ["Al", 0.8777, 0.4706, 0.4573], ["Hf", 0.8366, 0.2613, 0.2359], ["O", 0.2165, 0.338, 0.6091], ["O", 0.3038, 0.4593, 0.2749], ["O", 0.7281, 0.9493, 0.4794], ["O", 0.9475, 0.9369, 0.6082], ["O", 0.1303, 0.7276, 0.8629], ["O", 0.5395, 0.6647, 0.1728], ["Al", 0.0021, 0.0535, 0.7021], ["Hf", 0.6454, 0.9802, 0.8853], ["Hf", 0.8785, 0.5743, 0.1456], ["O", 0.2812, 0.2131, 0.421], ["O", 0.4509, 0.4157, 0.5521], ["O", 0.3268, 0.7056, 0.4803], ["O", 0.9784, 0.3998, 0.5458], ["Hf", 0.044, 0.321, 0.6737], ["O", 0.0165, 0.2252, 0.9364], ["Al", 0.0123, 0.7819, 0.5989], ["Hf", 0.5631, 0.104, 0.222], ["O", 0.3645, 0.3544, 0.8017], ["O", 0.5868, 0.6223, 0.9222], ["O", 0.6062, 0.8997, 0.1923], ["O", 0.5507, 0.5228, 0.384], ["Hf", 0.1559, 0.8321, 0.1668], ["Al", 0.2247, 0.7033, 0.7236], ["O", 0.3124, 0.2013, 0.9918], ["Hf", 0.4658, 0.6206, 0.5294], ["Al", 0.5665, 0.9094, 0.463], ["Al", 0.7398, 0.6886, 0.9085], ["O", 0.9216, 0.5746, 0.3522], ["O", 0.7878, 0.3599, 0.3782], ["Al", 0.3047, 0.5242, 0.1383], ["Hf", 0.6419, 0.3398, 0.5195], ["O", 0.271, 0.851, 0.3087], ["Al", 0.5745, 0.55, 0.0609], ["O", 0.5625, 0.0861, 0.0327], ["O", 0.1874, 0.8334, 0.6333], ["Hf", 0.051, 0.3932, 0.9894], ["Hf", 0.4005, 0.3442, 0.358], ["O", 0.7426, 0.1624, 0.8854], ["O", 0.7528, 0.4981, 0.563], ["O", 0.4862, 0.061, 0.8223], ["Hf", 0.3128, 0.0491, 0.3264], ["Al", 0.7866, 0.9002, 0.6144], ["O", 0.5067, 0.9067, 0.6049], ["O", 0.8312, 0.6137, 0.8003], ["Al", 0.3354, 0.4238, 0.67], ["O", 0.7357, 0.0942, 0.2887], ["O", 0.571, 0.7511, 0.4261], ["O", 0.051, 0.4448, 0.8111], ["Al", 0.2244, 0.8241, 0.4635], ["Al", 0.7463, 0.1731, 0.7114], ["Hf", 0.3706, 0.0396, 0.9765], ["Al", 0.6412, 0.2262, 0.9928], ["Al", 0.7944, 0.0914, 0.4331], ["Al", 0.254, 0.1788, 0.5689], ["O", 0.4937, 0.0123, 0.3721], ["O", 0.7721, 0.7099, 0.2703], ["O", 0.4387, 0.4651, 0.0631], ["O", 0.2531, 0.9857, 0.8389], ["Al", 0.3725, 0.3494, 0.9626], ["O", 0.0193, 0.7089, 0.1954], ["O", 0.1195, 0.1387, 0.6432], ["Hf", 0.7783, 0.8683, 0.1633], ["O", 0.4056, 0.2047, 0.2359], ["O", 0.5829, 0.6462, 0.6768], ["O", 0.3165, 0.5781, 0.6754], ["O", 0.9169, 0.9021, 0.2861], ["Al", 0.4752, 0.2273, 0.7736], ["O", 0.9103, 0.1881, 0.7154], ["O", 0.3772, 0.7825, 0.767], ["O", 0.8031, 0.7279, 0.0445], ["O", 0.5652, 0.259, 0.3833], ["Hf", 0.9408, 0.0653, 0.9777], ["O", 0.0501, 0.6502, 0.6768], ["O", 0.6862, 0.2539, 0.1385], ["Hf", 0.3522, 0.9574, 0.6794], ["O", 0.0584, 0.7795, 0.4459], ["O", 0.6133, 0.271, 0.6954], ["O", 0.2902, 0.6842, 0.1313], ["O", 0.7299, 0.0077, 0.7198], ["O", 0.3997, 0.9933, 0.1618], ["O", 0.1463, 0.0193, 0.2448]]}, "run_times": ["r²SCAN and HSE06 on the channel's crystal in our DFT code (8 atoms): 40 s on 16 vCPUs (AMD EPYC).", "melt, quench and vibrations of the glass with PET-MAD, 6 runs (108 atoms): 1,012 to 2,528 s each on 4 vCPUs (AMD EPYC, Intel Xeon).", "r²SCAN relaxation of the glass in our DFT code, 6 runs (108 atoms): 90 to 277 s each on 16 vCPUs (AMD EPYC, Intel Xeon).", "levels of the glass in our DFT code, once with HSE06 and twice with dielectric-dependent PBE0, 6 runs (108 atoms): 257 to 540 s each on 16 vCPUs (AMD EPYC, Intel Xeon).", "melt and quench of the insulator on the channel with PET-MAD, 10 runs (239 atoms): 541 to 3,159 s each on 16 vCPUs (AMD EPYC, Intel Xeon).", "r²SCAN relaxation of the stack in our DFT code, 10 runs (239 atoms): 146 to 323 s each on 16 vCPUs (AMD EPYC, Intel Xeon)."]}